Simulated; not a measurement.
{"formula": "Rb(H2SeO3)(HSeO3)", "space_group": "P2_12_12_1", "property": "an insulator's quasiparticle gap, as photoemission measures it", "method": {"name": "G₀W₀, starting from the crystal as relaxed in r²SCAN", "program": "dft", "settings": {"start": "HSE06"}, "as_run": ["G₀W₀ from HSE06, by the DFT code, on the structure that r²SCAN relaxed in the DFT code, with the screening's full dependence on frequency and without spin–orbit coupling or phonons."], "by_quantity": ["band gap, least direct gap: G₀W₀ from HSE06"], "in_general": "One step of many-body perturbation theory corrects a starting functional's band edges for screened exchange and correlation. Excitons, phonons and spin–orbit coupling, which usually lower absorption edges, are left out. Started from r²SCAN it averaged 0.1 eV above 24 simple solids' measured gaps, and started from HSE06 0.3, scattering by 0.2. From r²SCAN, shallow filled d levels left gaps too narrow, by 1.4 eV in CuCl and 0.5 in ZnO, probably partly because our basis is incomplete. The DFT code calculates the quasiparticle levels. Our own scripts extrapolate them in plane waves and k-points, interpolate the corrections onto the crystal's denser bands, and for heavy atoms may estimate spin–orbit coupling from its effect in r²SCAN."}, "notes": ["G₀W₀ from HSE06, by the DFT code, on the structure that r²SCAN relaxed in the DFT code, with the screening's full dependence on frequency and without spin–orbit coupling or phonons."], "caution": "Some of these results are doubtful; see the notes after them.", "structure": {"cell": {"a": 5.941, "b": 6.268, "c": 17.84}, "sites": [["Rb", "4a", 0.016, 0.0224, 0.3341], ["H", "4a", 0.0269, 0.2485, 0.7174], ["H", "4a", 0.1502, 0.0416, 0.1375], ["H", "4a", 0.2275, 0.7041, 0.5158], ["Se", "4a", 0.0215, 0.9171, 0.9945], ["Se", "4a", 0.0378, 0.4476, 0.8557], ["O", "4a", 0.0276, 0.4461, 0.4129], ["O", "4a", 0.055, 0.72, 0.8311], ["O", "4a", 0.1742, 0.3234, 0.7879], ["O", "4a", 0.2053, 0.5654, 0.5444], ["O", "4a", 0.2389, 0.9025, 0.6773], ["O", "4a", 0.2437, 0.0721, 0.9769]], "relaxed_in": "r²SCAN", "starting_structure": "a measured one from the Crystallography Open Database"}, "values": {"band_gap_by_G₀W₀_from_HSE06_in_eV": 7.52, "least_direct_gap_by_G₀W₀_from_HSE06_in_eV": 7.64, "excess_of_the_least_direct_gap_over_the_band_gap_by_G₀W₀_from_HSE06_in_eV": 0.12}, "notes_on_the_results": {"notes": ["Band gap by G₀W₀: 7.52 eV, indirect, from the zone-boundary point k = (0, 0.5, 0) to Γ. The least direct gap is 7.64 eV, at the zone-boundary point k = (0, 0.5, 0). Here k is in the reciprocal axes of the conventional cell.", "In HSE06, G₀W₀'s two edge states lie 5.63 eV apart. With bare exact exchange in place of HSE06's exchange and correlation they would lie 13.2 eV apart, so screening takes back 5.7 eV. The quasiparticles' weights Z are 0.81 at the top and 0.85 at the bottom.", "Convergence: 9 k-points, with the screening and the empty bands cut off at 100 eV, give an unconverged 7.23 eV. Extrapolating the mesh, from 4 and 9 points, changes that by −0.04 eV. Extrapolating the basis, by runs with harder PAW files and cutoffs of up to 260 eV on a coarser mesh, from r²SCAN, and by a remainder that is fitted to higher cutoffs in small cells, changes it by +0.32 eV. An edge lies between the mesh's points, where the correction is interpolated. The numerical error is about ±0.08 eV, mostly from the basis.", "Spin–orbit coupling changes r²SCAN's gap by under 0.02 eV."], "on_the_method": {"caveats": ["An edge lies between the mesh's points, where the correction is interpolated. The numerical error is about ±0.08 eV, mostly from the basis."], "uncertainty_of_the_calculation": {"band gap": "0.08 eV"}}}, "run_times": {"this_calculation": ["G₀W₀@HSE06 quasiparticle energies with their ground state (48 atoms, 4 k-points, 1,669 bands, 100 eV screening cutoff): 2.5 min on 16 vCPUs (AMD EPYC).", "G₀W₀@HSE06 quasiparticle energies with their ground state (48 atoms, 9 k-points, 1,669 bands, 100 eV screening cutoff): 90 s on 60 vCPUs (AMD EPYC).", "G₀W₀@r²SCAN quasiparticle energies with their ground state (48 atoms, 2 k-points, 1,669 bands, 100 eV screening cutoff): 40 s on 4 vCPUs (AMD EPYC).", "G₀W₀@r²SCAN quasiparticle energies with their ground state (48 atoms, 2 k-points, 1,783 bands, 105 eV screening cutoff): 46 s on 16 vCPUs (Intel Xeon).", "G₀W₀@r²SCAN quasiparticle energies with their ground state, 2 runs (48 atoms, 2 k-points): 59 s (3,357 bands, 165 eV screening cutoff) and 3.5 min (6,484 bands, 260 eV screening cutoff) on 60 vCPUs (AMD EPYC).", "r²SCAN single point with band energies, 2 runs (48 atoms, 18 k-points): 17 s (bands at 4 k-points) and 32 s (bands at 2 k-points) on 16 vCPUs (AMD EPYC).", "r²SCAN+SOC single point with band energies (48 atoms, 18 k-points, with a search for the band edges over many further k-points): 1.8 min on 16 vCPUs (AMD EPYC).", "Together these used 7.6 vCPU-hours."]}}